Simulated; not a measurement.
{"formula": "Fe2VSe4", "space_group": "Cm", "property": "electric field gradients and quadrupole couplings", "method": {"name": "r²SCAN", "program": "dft", "known_error": "In our tests on 74 crystals, none a known magnet or with a U, 83 quadrupole couplings lay typically 10% from the measured ones, but small ones can be far off, and in four salts with nearly degenerate d orbitals Fe's Mössbauer splittings were mostly 1.6 to 3 times too large."}, "notes": ["The gradients are for atoms at rest. Vzz is the tensor's principal value of largest size. A coupling is the size of eQVzz/h, for the isotope's tabulated quadrupole moment Q (Stone, IAEA, INDC(NDS)-0833, 2021). A site's number counts its element's sites in the structure's order.", "The gradients are those of the magnetic state, whose order, uneven filling of the orbitals or slight distortion can give a site a gradient or an asymmetry that the structure's symmetry forbids. Where it makes a site's atoms differ, the largest is given. An NQR line leaves out the hyperfine field of that order, which would split it.", "The remaining notes are on the crystal's structure and ground state.", "r²SCAN's large moments can open a gap in a chalcogenide or pnictide of Fe, Co or Ni that is really a metal, as FeSe is, though a real gap may also be over twice as wide.", "r²SCAN can choose the wrong magnetic order, or give one to a crystal that really has none."], "values": {"sites": {"Fe1": {"Vzz_1e21_V_per_m2": -5.42, "asymmetry": 0.22}, "Fe2": {"Vzz_1e21_V_per_m2": -5.43, "asymmetry": 0.31}, "V": {"Vzz_1e21_V_per_m2": -1.75, "asymmetry": 0.49, "Vzz_axis": "at 72° to its shortest bond (to Se)", "isotope": "51V", "quadrupole_coupling_size_MHz": 2.2, "highest_NQR_line_MHz": 0.461}, "Se1": {"Vzz_1e21_V_per_m2": 8.8, "asymmetry": 0.01}, "Se2": {"Vzz_1e21_V_per_m2": 6.93, "asymmetry": 0.15}, "Se3": {"Vzz_1e21_V_per_m2": 8.31, "asymmetry": 0.15}, "Se4": {"Vzz_1e21_V_per_m2": -6.75, "asymmetry": 0.6}}}, "structure": {"cell": {"a": 13.228, "b": 3.636, "c": 6.335, "beta": 117.88}, "sites": [["Fe", "2a", 0, 0, 0], ["Fe", "2a", 0.2581, 0, 0.3185], ["V", "2a", 0.5026, 0, 0.5976], ["Se", "2a", 0.1387, 0, 0.8535], ["Se", "2a", 0.3677, 0, 0.7668], ["Se", "2a", 0.6174, 0, 0.3325], ["Se", "2a", 0.8871, 0, 0.2816]], "relaxed_in": "r²SCAN", "starting_structure": "a calculated one from the Materials Project"}, "ground_state": {"method": "r²SCAN", "program": "dft", "energy_above_hull_meV_per_atom": 66, "magnetic_order": "antiferromagnetic"}, "notes_on_the_results": {"notes": ["By Löwdin's projections, V's d orbitals hold 3.78 electrons, and dxy + dx²−y² − (dxz + dyz)/2 − dz² is −0.10, with z along the axis of Vzz. These counts move charge from anions to cations, so they compare only between sites with like neighbours, and to about 0.03 electron. A positive imbalance makes Vzz more positive, but uneven p orbitals, which aren't counted, often outweigh it."]}, "run_times": {"this_property": ["r²SCAN single point with electric field gradients, 2 runs (14 atoms, spin-polarised): 2.4 min (400 k-points) and 3.3 min (735 k-points) on 16 vCPUs (Intel Xeon).", "r²SCAN single point (14 atoms, 384 k-points, spin-polarised): 3.5 min on 16 vCPUs (Intel Xeon).", "Together these used 2.4 vCPU-hours."]}}